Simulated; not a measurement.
{"formula": "ScNi4Ga2Al", "space_group": "R-3m", "property": "orbital make-up of the electronic states", "method": {"name": "r²SCAN, with Löwdin's projections of the states", "program": "our DFT code", "known_error": "In our tests on 61 crystals, our DFT code and VASP agreed within 0.05 eV on a centre and 1 point on a share nine times in ten, but another choice of orbitals often changes a share by 10 to 60% of itself, and typically moves a centre by 0.1 eV, or by 0.3 for an early metal's d and 0.7 for a metal's p."}, "notes": ["Our DFT code projects the states on free atoms' orbitals, made orthogonal by Löwdin's method, and our own script averages over energy, so counts and shares are approximate.", "A shell's centre is the mean energy of the middle 80% of its filled states, over all its element's atoms, and its marks are the means around their 10% and 90% points. Its count includes its share of the bonds, so a formally empty shell has one too.", "Energies are from the Fermi level, and states are counted down to −12 eV, or −17 for Sc 3d, Ga 4s, Ga 4p and Al 3p. A shell may have gaps between its marks, so its centre is a mean and needn't be a level. Weight in a distant band can pull a mark far out, and the centre too.", "Densities of states are of both spins, and are converged to about 5%, except beside narrow peaks and in dips. Those at the Fermi level are averaged over about 0.1 eV, so beside a steep edge they take in its tail.", "The rest of the states lies in shells that aren't named, such as most elements' outer s, or in no orbital, as between the atoms. Most metals' empty p shells aren't projected on, so their neighbours' counts and shares take in part of that weight.", "The d shell of Sc is wide enough to take in part of the neighbours' states, so its weight in the filled states and at the Fermi level can be too high."], "structure": {"cell": {"a": 4.135, "c": 20.524}, "sites": [["Sc", "3a", 0, 0, 0], ["Ni", "6c", 0, 0, 0.1285], ["Ni", "6c", 0, 0, 0.3827], ["Ga", "6c", 0, 0, 0.2502], ["Al", "3b", 0, 0, 0.5]], "relaxed_in": "r²SCAN", "starting_structure": "a calculated one from the Alexandria database"}, "values": {"filled_shells": {"Sc 3d": {"electrons_per_atom": 2.0, "centre_eV": -2.79, "lower_mark_eV": -6.1, "upper_mark_eV": -0.6}, "Ni 3d": {"electrons_per_atom": 8.9, "centre_eV": -2.2, "lower_mark_eV": -3.6, "upper_mark_eV": -1.1}, "Ga 4s": {"electrons_per_atom": 1.2, "centre_eV": -7.58, "lower_mark_eV": -9.8, "upper_mark_eV": -3.7}, "Ga 4p": {"electrons_per_atom": 2.6, "centre_eV": -3.87, "lower_mark_eV": -7.0, "upper_mark_eV": -1.0}, "Al 3p": {"electrons_per_atom": 2.3, "centre_eV": -4.7, "lower_mark_eV": -8.9, "upper_mark_eV": -1.5}}, "states_at_the_fermi_level_per_eV_per_atom": 0.47, "mean_states_per_eV_per_atom_in_ranges_from_the_fermi_level": {"−1.5 to 0 eV": 0.6, "−0.3 to 0 eV": 0.51, "0 to 0.3 eV": 0.45, "0 to 1.5 eV": 0.4}, "shares_at_the_fermi_level_percent": {"Ni 3d": 52, "Ga 4p": 18, "Sc 3d": 12, "Al 3p": 4, "Ga 4s": 3, "the rest": 10}, "states_at_the_fermi_level_per_eV_per_atom_of_its_element": {"Sc 3d": 0.45, "Ni 3d": 0.49, "Ga 4s": 0.059, "Ga 4p": 0.34, "Al 3p": 0.14}}, "ground_state": {"method": "r²SCAN", "program": "our DFT code", "energy_above_hull_meV_per_atom": 58, "magnetic_order": "none"}, "notes_on_the_results": {"notes": ["Within 1.5 eV of the Fermi level the density of states, per eV and atom and averaged over about 0.1 eV, is highest (1.89) at the lower end of that range. Within 1.5 eV of the Fermi level it is lowest (0.24) at −0.95 eV."]}, "run_times": {"this_property": ["Our DFT code, r²SCAN single point with density of states (8 atoms, 10×10×10 k-mesh, 19×19×19 k-mesh for the density of states): 29 s on 16 vCPUs (AMD EPYC)."]}}